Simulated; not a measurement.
{"formula": "BaSb2S4", "space_group": "P2_1/c", "property": "orbital make-up of the electronic states", "method": {"name": "r²SCAN+rVV10, with Löwdin's projections of the states", "program": "our DFT code", "known_error": "In our tests on 61 crystals, our DFT code and VASP agreed within 0.05 eV on a centre and 1 point on a share nine times in ten, but another choice of orbitals often changes a share by 10 to 60% of itself, and typically moves a centre by 0.1 eV, or by 0.3 for an early metal's d and 0.7 for a metal's p."}, "notes": ["Our DFT code projects the states on free atoms' orbitals, made orthogonal by Löwdin's method, and our own script averages over energy, so counts and shares are approximate.", "A shell's centre is the mean energy of the middle 80% of its filled states, over all its element's atoms, and its marks are the means around their 10% and 90% points. Its count includes its share of the bonds, so a formally empty shell has one too.", "Energies are from the valence-band top, and states are counted down to −17 eV. A shell may have gaps between its marks, so its centre is a mean and needn't be a level. Weight in a distant band can pull a mark far out, and the centre too.", "The shares of the highest filled and the lowest empty state are means over any states that are degenerate with them. Those within 0.3 eV can differ, since a flatter band nearby can outweigh that state.", "The rest of the states lies in shells that aren't named, such as most elements' outer s, or in no orbital, as between the atoms. Most metals' empty p shells aren't projected on, so their neighbours' counts and shares take in part of that weight.", "The empty d shell of Ba is projected on for the shares, and not for the counts.", "The d shell of Ba is wide enough to take in part of the neighbours' states, so its weight in the filled states can be too high.", "These states are calculated without spin–orbit coupling, which would split Ba 5p and Sb 5p.", "The remaining notes are on the crystal's structure and ground state.", "The gap in r²SCAN+rVV10 is typically 20 to 30% too narrow, by our tests."], "values": {"filled_shells": {"Ba 5p": {"electrons_per_atom": 6.0, "centre_eV": -12.42, "lower_mark_eV": -13.2, "upper_mark_eV": -11.7}, "Sb 5s": {"electrons_per_atom": 1.8, "centre_eV": -8.19, "lower_mark_eV": -13.6, "upper_mark_eV": -1.1}, "Sb 5p": {"electrons_per_atom": 2.4, "centre_eV": null, "lower_mark_eV": null, "upper_mark_eV": -1.4}, "S 3p": {"electrons_per_atom": 4.8, "centre_eV": -2.38, "lower_mark_eV": -5.4, "upper_mark_eV": -0.8}}, "shares_within_0.3_eV_of_the_valence_band_top_percent": {"S 3p": 72, "Sb 5s": 15, "Sb 5p": 9, "Ba 5d": 2, "the rest": 3}, "shares_within_0.3_eV_of_the_conduction_band_bottom_percent": {"Sb 5p": 51, "S 3p": 23, "Ba 5d": 7, "Sb 5s": 6, "the rest": 13}, "shares_of_the_highest_filled_state_percent": {"S 3p": 74, "Sb 5s": 13, "Sb 5p": 9, "Ba 5d": 2, "the rest": 3}, "shares_of_the_lowest_empty_state_percent": {"Sb 5p": 44, "S 3p": 22, "Sb 5s": 9, "Ba 5d": 9, "the rest": 16}}, "structure": {"cell": {"a": 8.977, "b": 8.211, "c": 20.525, "beta": 100.95}, "sites": [["Ba", "4e", 0.0183, 0.0529, 0.2981], ["Ba", "4e", 0.4778, 0.5428, 0.1912], ["Sb", "4e", 0.0757, 0.7031, 0.9693], ["Sb", "4e", 0.1991, 0.5237, 0.6241], ["Sb", "4e", 0.3464, 0.0023, 0.886], ["Sb", "4e", 0.3546, 0.1553, 0.504], ["S", "4e", 0.0037, 0.1633, 0.1517], ["S", "4e", 0.1302, 0.0052, 0.5739], ["S", "4e", 0.156, 0.1525, 0.9634], ["S", "4e", 0.2438, 0.6756, 0.7291], ["S", "4e", 0.2686, 0.1548, 0.7839], ["S", "4e", 0.278, 0.5559, 0.9152], ["S", "4e", 0.4227, 0.1543, 0.1536], ["S", "4e", 0.4626, 0.7066, 0.5604]], "relaxed_in": "r²SCAN+rVV10", "starting_structure": "a measured one from the Crystallography Open Database"}, "ground_state": {"method": "r²SCAN+rVV10", "program": "our DFT code", "energy_above_hull_meV_per_atom": 0, "magnetic_order": "none"}, "notes_on_the_results": {"notes": ["Part of Sb 5p lies far down, among the s bands, which pull its lower mark down to −12.4 eV, and can pull its centre too, which comes out at −4.41 eV, so neither is given as a value.", "The highest energy at which Ba 5p holds most of the states is −12.11 eV, with no empty range between that and the next filled states."]}, "run_times": {"this_property": ["Our DFT code, r²SCAN+rVV10 single point with density of states, 2 runs (56 atoms, 3×3×3 k-mesh, 147-point k-mesh for the density of states): 7.0 min each on 16 vCPUs (AMD EPYC).", "Of these, the runs added for the analysis of the shells (methods run: r²SCAN+rVV10) used 1.9 vCPU-hours.", "Of these, the runs added for the analysis of the band edges (methods run: r²SCAN+rVV10) used 1.9 vCPU-hours.", "A calculation may also rest on runs that weren't added for it."]}}